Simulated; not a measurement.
{"series": "Permittivity and gap: rutile TiO₂ with n times 1 Ba for Ti and 1 O vacancy, in the lowest arrangement found, stress-free", "what_changes": "the share", "about": "These values are gathered from the members' own records, and the series may have further members that aren't given here. A pair of members is compared in the methods that have both. The methods disagree on it if two put it in opposite orders, each by more than any stated margin, and it's otherwise too close to tell if one is within that margin. Signs are counted likewise. A percentage is null where the mean size is within the margin. Agreement between methods doesn't show that they're right.", "quantities": [{"quantity": "1000 over the mean static permittivity", "methods_and_checks": [{"for": ["n = 0"], "about": "DFT in VASP at 0 K, in small ordered cells, from structures that the learned potential PET-MAD proposed. Each functional has its own relaxations. A ferroelectric cell's permittivity is that of one frozen domain. So a dopant or strain that makes it more polar can lower it here, and yet raise it at room temperature, by bringing the Curie point nearer. No such permittivity has a check against measurements. Of the checks against measurements that bear on such cells, r²SCAN+rVV10 passed 1 and missed 2, as the members' records say. Undoped rutile TiO₂ is much too soft here. Its permittivity in r²SCAN+rVV10 is about 270 along a and 440 along c, against a measured 90 and 167 at room temperature, and 115 and 251 at 4 K (Samara and Peercy). So it probably turns polar too readily with strain or dopants. In PBEsol even the stress-free crystal distorts, by its vibration at (½, ½, ¼), which the real one doesn't."}, {"for": ["n = 1 in 16 formula units, Ti₁₅BaO₃₁", "n = 1 in 12 formula units, Ti₁₁BaO₂₃", "n = 1 in 8 formula units, Ti₇BaO₁₅", "n = 2 in 8 formula units, Ti₆Ba₂O₁₄"], "about": "DFT in VASP at 0 K, in small ordered cells, from structures that the learned potential PET-MAD proposed. Each functional has its own relaxations. A ferroelectric cell's permittivity is that of one frozen domain. So a dopant or strain that makes it more polar can lower it here, and yet raise it at room temperature, by bringing the Curie point nearer. No such permittivity has a check against measurements. Of the checks against measurements that bear on such cells, r²SCAN+rVV10 passed 1 and missed 3, as the members' records say. It missed the check of changes with doping and alloying. A doped cell is one arrangement in one shape of cell, either of which can decide the sign of a change. Undoped rutile TiO₂ is much too soft here. Its permittivity in r²SCAN+rVV10 is about 270 along a and 440 along c, against a measured 90 and 167 at room temperature, and 115 and 251 at 4 K (Samara and Peercy). So it probably turns polar too readily with strain or dopants. In PBEsol even the stress-free crystal distorts, by its vibration at (½, ½, ¼), which the real one doesn't."}], "members": [{"member": "n = 0", "note": "Its own record lists a doubt.", "r²SCAN+rVV10": 3.1, "PBEsol": 2.1, "LDA": 4.1}, {"member": "n = 1 in 16 formula units, Ti₁₅BaO₃₁", "note": "By formal charges, its ions' shifts give a polarisation in µC/cm² of 39.5 in r²SCAN+rVV10, 38.9 in PBEsol and 40 in the LDA. Its own record lists a doubt.", "r²SCAN+rVV10": 16.2, "PBEsol": 14.9, "LDA": 16.1}, {"member": "n = 1 in 12 formula units, Ti₁₁BaO₂₃", "note": "By formal charges, its ions' shifts give a polarisation in µC/cm² of 20.2 in r²SCAN+rVV10, 20.6 in PBEsol and 20 in the LDA. Its own record lists a doubt.", "r²SCAN+rVV10": 13.5, "PBEsol": 12.6, "LDA": 12.4}, {"member": "n = 1 in 8 formula units, Ti₇BaO₁₅", "note": "By formal charges, its ions' shifts give a polarisation in µC/cm² of 6.5 in r²SCAN+rVV10, 6.1 in PBEsol and 6.4 in the LDA. Its own record lists a doubt.", "r²SCAN+rVV10": 38.8, "PBEsol": 37.8, "LDA": 42.0}, {"member": "n = 2 in 8 formula units, Ti₆Ba₂O₁₄", "note": "As the cell repeats, its added Ba atoms form endless sheets of sites under 4.7 Å apart. By formal charges, its ions' shifts give a polarisation in µC/cm² of 10.6 in r²SCAN+rVV10 and 17.2 in PBEsol. The rutile cell is at the edge of what counts as that phase, since in r²SCAN+rVV10 its bonds or its shape have changed by more than the search itself allowed. The rutile cell ends in another form in r²SCAN+rVV10 than in PBEsol, so their values are for different structures, in which some distances differ by about 0.9 Å or more, even at one volume. Its own record lists a doubt.", "PBEsol": 55.7}], "agreement": {"margin": 0.6, "all methods": {"on_each_member's_sign": {"agree": 4, "disagree": 0}, "on_each_pair's_order": {"agree": 6, "disagree": 0}}, "r²SCAN+rVV10 against PBEsol": {"on_each_member's_sign": {"agree": 4, "disagree": 0}, "on_each_pair's_order": {"agree": 6, "disagree": 0}, "mean_difference": 1.05, "mean_absolute_difference_as_percent_of_the_mean_size": 6.2, "mean_absolute_difference_in_changes_between_members_as_percent_of_their_mean_size": 1.1}, "LDA against PBEsol": {"on_each_member's_sign": {"agree": 4, "disagree": 0}, "on_each_pair's_order": {"agree": 6, "disagree": 0}, "mean_difference": 1.8, "mean_absolute_difference_as_percent_of_the_mean_size": 11.3, "mean_absolute_difference_in_changes_between_members_as_percent_of_their_mean_size": 12.8}}}, {"quantity": "the permittivity between fields of ±1 MV/cm along the most polarisable axis", "methods_and_checks": [{"for": ["n = 0"], "about": "DFT in VASP at 0 K, in small ordered cells, from structures that the learned potential PET-MAD proposed. Each functional has its own relaxations. Of the checks against measurements that bear on such cells, r²SCAN+rVV10 passed none and missed 1, as the members' records say."}, {"for": ["n = 1 in 16 formula units, Ti₁₅BaO₃₁", "n = 1 in 12 formula units, Ti₁₁BaO₂₃", "n = 1 in 8 formula units, Ti₇BaO₁₅", "n = 2 in 8 formula units, Ti₆Ba₂O₁₄"], "about": "DFT in VASP at 0 K, in small ordered cells, from structures that the learned potential PET-MAD proposed. Each functional has its own relaxations. Of the checks against measurements that bear on such cells, r²SCAN+rVV10 passed none and missed 1, as the members' records say. A doped cell is one arrangement in one shape of cell, either of which can decide the sign of a change."}], "members": [{"member": "n = 0", "note": "Its own record lists a doubt.", "r²SCAN+rVV10": 304.0, "PBEsol": 415.0, "LDA": 272.0}, {"member": "n = 1 in 16 formula units, Ti₁₅BaO₃₁", "note": "Its own record lists a doubt.", "r²SCAN+rVV10": 75.4, "PBEsol": 82.8, "LDA": 79.1}, {"member": "n = 1 in 12 formula units, Ti₁₁BaO₂₃", "note": "The field switches it in the LDA. Its own record lists a doubt.", "r²SCAN+rVV10": 125.0, "PBEsol": 188.0, "LDA": 187.0}, {"member": "n = 1 in 8 formula units, Ti₇BaO₁₅", "note": "Its own record lists a doubt.", "r²SCAN+rVV10": 28.4, "PBEsol": 28.5, "LDA": 26.0}, {"member": "n = 2 in 8 formula units, Ti₆Ba₂O₁₄", "note": "As the cell repeats, its added Ba atoms form endless sheets of sites under 4.7 Å apart. The rutile cell is at the edge of what counts as that phase, since in r²SCAN+rVV10 its bonds or its shape have changed by more than the search itself allowed. The rutile cell ends in another form in r²SCAN+rVV10 than in PBEsol, so their values are for different structures, in which some distances differ by about 0.9 Å or more, even at one volume. Its own record lists a doubt.", "PBEsol": 20.8}], "agreement": {"margin": 8.2, "all methods": {"on_each_member's_sign": {"agree": 4, "disagree": 0}, "on_each_pair's_order": {"agree": 6, "disagree": 0}}, "r²SCAN+rVV10 against PBEsol": {"on_each_member's_sign": {"agree": 4, "disagree": 0}, "on_each_pair's_order": {"agree": 6, "disagree": 0}, "mean_difference": -45.4, "mean_absolute_difference_as_percent_of_the_mean_size": 25.4, "mean_absolute_difference_in_changes_between_members_as_percent_of_their_mean_size": 30.7}, "LDA against PBEsol": {"on_each_member's_sign": {"agree": 4, "disagree": 0}, "on_each_pair's_order": {"agree": 6, "disagree": 0}, "mean_difference": -37.5, "mean_absolute_difference_as_percent_of_the_mean_size": 21.0, "mean_absolute_difference_in_changes_between_members_as_percent_of_their_mean_size": 33.8}}}, {"quantity": "the gap, in eV", "methods_and_checks": [{"for": ["n = 0"], "about": "DFT in VASP at 0 K, in small ordered cells, from structures that the learned potential PET-MAD proposed. Each functional has its own relaxations, but for the hybrids and any G₀W₀, which are on the r²SCAN+rVV10 structures. Of the checks against measurements that bear on such cells, HSE06 passed 1 and missed none, as the members' records say."}, {"for": ["n = 1 in 16 formula units, Ti₁₅BaO₃₁", "n = 1 in 12 formula units, Ti₁₁BaO₂₃", "n = 1 in 8 formula units, Ti₇BaO₁₅", "n = 2 in 8 formula units, Ti₆Ba₂O₁₄"], "about": "DFT in VASP at 0 K, in small ordered cells, from structures that the learned potential PET-MAD proposed. Each functional has its own relaxations, but for the hybrids and any G₀W₀, which are on the r²SCAN+rVV10 structures. Of the checks against measurements that bear on such cells, HSE06 passed 1 and missed none, as the members' records say. A doped cell is one arrangement in one shape of cell, either of which can decide the sign of a change."}], "members": [{"member": "n = 0", "note": "Its own record lists a doubt.", "r²SCAN+rVV10": 2.21, "PBEsol": 1.87, "LDA": 1.84, "HSE06": 3.4, "dielectric-dependent hybrid": 3.0, "G₀W₀": 3.56}, {"member": "n = 1 in 16 formula units, Ti₁₅BaO₃₁", "note": "Its own record lists a doubt.", "r²SCAN+rVV10": 2.55, "PBEsol": 2.19, "LDA": 2.15, "HSE06": 3.76, "dielectric-dependent hybrid": 3.57}, {"member": "n = 1 in 12 formula units, Ti₁₁BaO₂₃", "note": "Its own record lists a doubt.", "r²SCAN+rVV10": 2.56, "PBEsol": 2.2, "LDA": 2.17, "HSE06": 3.79, "dielectric-dependent hybrid": 3.61}, {"member": "n = 1 in 8 formula units, Ti₇BaO₁₅", "note": "Its own record lists a doubt.", "r²SCAN+rVV10": 2.89, "PBEsol": 2.51, "LDA": 2.5, "HSE06": 4.09, "dielectric-dependent hybrid": 4.22}, {"member": "n = 2 in 8 formula units, Ti₆Ba₂O₁₄", "note": "As the cell repeats, its added Ba atoms form endless sheets of sites under 4.7 Å apart. The rutile cell is at the edge of what counts as that phase, since in r²SCAN+rVV10 its bonds or its shape have changed by more than the search itself allowed. The rutile cell ends in another form in r²SCAN+rVV10 than in PBEsol, so their values are for different structures, in which some distances differ by about 0.9 Å or more, even at one volume. Its own record lists a doubt.", "r²SCAN+rVV10": 3.43, "PBEsol": 3.13, "HSE06": 4.65, "dielectric-dependent hybrid": 4.93}], "agreement": {"margin": 0.02, "all methods": {"on_each_member's_sign": {"agree": 5, "disagree": 0}, "on_each_pair's_order": {"agree": 9, "disagree": 0, "too_close_to_tell": 1}}, "PBEsol against r²SCAN+rVV10": {"on_each_member's_sign": {"agree": 5, "disagree": 0}, "on_each_pair's_order": {"agree": 9, "disagree": 0, "too_close_to_tell": 1}, "mean_difference": -0.348, "mean_absolute_difference_as_percent_of_the_mean_size": 12.8, "mean_absolute_difference_in_changes_between_members_as_percent_of_their_mean_size": 6.5}, "HSE06 against r²SCAN+rVV10": {"on_each_member's_sign": {"agree": 5, "disagree": 0}, "on_each_pair's_order": {"agree": 9, "disagree": 0, "too_close_to_tell": 1}, "mean_difference": 1.21, "mean_absolute_difference_as_percent_of_the_mean_size": 44.4, "mean_absolute_difference_in_changes_between_members_as_percent_of_their_mean_size": 3.6}, "dielectric-dependent hybrid against r²SCAN+rVV10": {"on_each_member's_sign": {"agree": 5, "disagree": 0}, "on_each_pair's_order": {"agree": 9, "disagree": 0, "too_close_to_tell": 1}, "mean_difference": 1.14, "mean_absolute_difference_as_percent_of_the_mean_size": 41.7, "mean_absolute_difference_in_changes_between_members_as_percent_of_their_mean_size": 62.2}, "LDA against r²SCAN+rVV10": {"on_each_member's_sign": {"agree": 4, "disagree": 0}, "on_each_pair's_order": {"agree": 5, "disagree": 0, "too_close_to_tell": 1}, "mean_difference": -0.388, "mean_absolute_difference_as_percent_of_the_mean_size": 15.2, "mean_absolute_difference_in_changes_between_members_as_percent_of_their_mean_size": 4.4}}}]}